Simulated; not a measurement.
{"formula": "Ba5Nb4O15", "space_group": "P-3m1", "property": "an insulator's quasiparticle gap, with spin–orbit coupling", "method": {"name": "G₀W₀ with spin–orbit coupling, starting from the crystal as relaxed in r²SCAN", "program": "dft", "run_in": "G₀W₀ with spin–orbit coupling", "as_run": ["G₀W₀ from r²SCAN, by the DFT code, on the structure that r²SCAN relaxed in the DFT code, with the screening's full dependence on frequency and without phonons. Each band edge is then moved as spin–orbit coupling moves it in r²SCAN."], "by_quantity": ["band gap, least direct gap: G₀W₀ from r²SCAN, plus r²SCAN's shift by spin–orbit coupling"], "in_general": "One step of many-body perturbation theory corrects the band edges, usually r²SCAN's. With elements beyond Ni, each then moves as spin–orbit coupling moves it in r²SCAN. Excitons and phonons are left out. On 23 heavy-atom crystals it missed measured gaps by 0.2 eV on average and 0.9 at worst, mostly too wide. Beyond those, CsF's was 0.8 too narrow. Copper's filled d levels make gaps about 1 eV too narrow, probably partly because our basis is incomplete. The DFT code calculates the quasiparticle levels, and r²SCAN's with and without the coupling. Our own scripts extrapolate the first in plane waves and k-points, interpolate them onto the crystal's denser bands, and add the coupling's effect.", "caveats": ["No parameter was fitted to measurement, but r²SCAN is G₀W₀'s usual start here because it came nearest to measured gaps in tests, which may have included this crystal."]}, "notes": ["G₀W₀ from r²SCAN, by the DFT code, on the structure that r²SCAN relaxed in the DFT code, with the screening's full dependence on frequency and without phonons. Each band edge is then moved as spin–orbit coupling moves it in r²SCAN."], "structure": {"cell": {"a": 5.811, "c": 11.821}, "sites": [["Ba", "1a", 0, 0, 0], ["Ba", "2d", "1/3", "2/3", 0.2083], ["Ba", "2d", "1/3", "2/3", 0.5708], ["Nb", "2c", 0, 0, 0.317], ["Nb", "2d", "1/3", "2/3", 0.8948], ["O", "3e", 0.5, 0, 0], ["O", "6i", 0.1634, 0.8366, 0.3871], ["O", "6i", 0.1696, 0.8304, 0.8082]], "relaxed_in": "r²SCAN", "starting_structure": "a measured one from the Crystallography Open Database"}, "values": {"band_gap_by_G₀W₀_plus_r²SCAN's_shift_by_spin–orbit_coupling_in_eV": 4.49, "least_direct_gap_by_G₀W₀_plus_r²SCAN's_shift_by_spin–orbit_coupling_in_eV": 4.49, "excess_of_the_least_direct_gap_over_the_band_gap_by_G₀W₀_plus_r²SCAN's_shift_by_spin–orbit_coupling_in_eV": 0}, "notes_on_the_results": {"notes": ["Band gap in G₀W₀, with spin–orbit coupling: 4.49 eV, direct, at Γ. Other k-points, in another valley or along a flat band, lie so near an edge in energy that whether the gap is direct is too close to tell. Taken at face value, the valence band is 0.01 eV lower at A than at Γ, and the conduction band is 0.03 eV higher at A than at Γ. Without the coupling the band gap is 4.51 eV. The steps and the error that follow are of that gap.", "In r²SCAN, G₀W₀'s two edge states lie 3.23 eV apart. With bare exact exchange in place of r²SCAN's exchange and correlation they would lie 13.4 eV apart, so screening takes back 8.9 eV. The quasiparticles' weights Z are 0.75 at the top and 0.79 at the bottom.", "Convergence: 18 k-points, with the screening and the empty bands cut off at 100 eV, give an unconverged 4.27 eV. Extrapolating the mesh, from 9 and 18 points, changes that by +0.01 eV. Extrapolating the basis, by runs with harder PAW files and cutoffs of up to 260 eV on a coarser mesh, and by a remainder that is fitted to higher cutoffs in small cells, changes it by +0.23 eV. The numerical error is about ±0.07 eV, mostly from the basis."], "on_the_method": {"caveats": ["The numerical error is about ±0.07 eV, mostly from the basis."], "uncertainty_of_the_calculation": {"band gap": "0.07 eV"}}}, "run_times": {"this_calculation": ["G₀W₀@r²SCAN quasiparticle energies with their ground state, 3 runs (24 atoms): from 1.8 min (4 k-points, 881 bands, 100 eV screening cutoff) to 8.8 min (4 k-points, 941 bands, 105 eV screening cutoff) on 4 vCPUs (AMD EPYC), summing to 14 min.", "G₀W₀@r²SCAN quasiparticle energies with their ground state, 2 runs (24 atoms): 3.7 min (18 k-points, 881 bands, 100 eV screening cutoff) and 6.6 min (4 k-points, 1,760 bands, 165 eV screening cutoff) on 16 vCPUs.", "G₀W₀@r²SCAN quasiparticle energies with their ground state (24 atoms, 4 k-points, 3,387 bands, 260 eV screening cutoff): 8.4 min on 60 vCPUs (AMD EPYC).", "r²SCAN single point with band energies (24 atoms, 36 k-points, bands at 5 k-points): 11 s on 4 vCPUs (AMD EPYC).", "r²SCAN+SOC single point with band energies (24 atoms, 36 k-points, with a search for the band edges over many further k-points): 6.3 min on 16 vCPUs (AMD EPYC).", "Together these used 14 vCPU-hours."]}}